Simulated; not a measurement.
{"formula": "AgAlGe2O6", "space_group": "C2/c", "property": "point defect", "of": {"defect": "Al vacancy"}, "method": {"name": "r²SCAN supercell at one k-point, searched from several starting structures in PBEsol, corrected for its size, and set against HSE06's band edges", "program": "VASP 6.6.1, with our DFT code for the band edges and the permittivity, and pydefect 0.10.1 for the correction"}, "notes": ["Charges from +1 to −3 were calculated, in a supercell of 80 atoms whose images lie 10.2 Å apart. There, at one mean-value k-point, away from Γ, VASP relaxed 30 defect structures with PBEsol, and then, with r²SCAN, the best at each charge that the defect held. A relaxation stops, often at its first step in the second functional, once it is predicted to gain under 4 meV more in the first or 8 meV in the second, and that gain is counted. One that runs out of steps may have up to 50 meV left. The size correction (after Kumagai and Oba) uses a static permittivity of 6.1 to 8.9 by axis.", "Each charge's spin was chosen at a k-point that splits degenerate levels, and in PBEsol unless another came close there, so a higher one may be the true one.", "The remaining notes are on the crystal's structure and ground state.", "r²SCAN puts Cu's and Ag's filled d levels too high, so such a compound's gap is typically 0.8 to 1.5 eV too narrow, and can close."], "caution": "Some of these results are doubtful; see the notes after them.", "values": {"stable_charges": null, "transition_levels": null, "formation_energy_with_fermi_level_at_valence_band_top_eV": null, "formation_energy_with_fermi_level_in_mid_gap_eV": null}, "structure": {"cell": {"a": 9.997, "b": 10.932, "c": 5.432, "beta": 112.04}, "sites": [["Ag", "4e", 0, 0.0978, 0.25], ["Al", "4e", 0, 0.7855, 0.25], ["Ge", "8f", 0.1907, 0.417, 0.1875], ["O", "8f", 0.0928, 0.2894, 0.045], ["O", "8f", 0.1233, 0.1125, 0.6932], ["O", "8f", 0.1537, 0.4577, 0.4688]], "relaxed_in": "r²SCAN", "starting_structure": "a calculated one from the Alexandria database"}, "ground_state": {"method": "r²SCAN", "program": "our DFT code", "energy_above_hull_meV_per_atom": 75, "magnetic_order": "none"}, "notes_on_the_results": {"notes": ["The band edges are HSE06's, by our DFT code, 3.2 eV apart. Aligned by the mean electrostatic potential, HSE06's valence-band top lies 0.90 eV below r²SCAN's, and its conduction-band bottom 0.40 eV above r²SCAN's, whose gap is 1.94 eV with the supercell's settings. Unless it is said below, a deep level stays put while those edges move, so its depth changes by that edge's shift.", "The defect's levels aren't settled, since at a charge of +1 the whole cell rearranged. Started from the same rearrangement, the perfect supercell gains nothing that matters in PBEsol, so the rearrangement is the defect's own, and reaches too far for this cell.", "The study goes on without counting those runs of the defect, so none of the numbers below is settled. As the Fermi level rises through the gap, the defect's charge goes from 0 to −1, then −2, then −3. (0/−1) isn't settled: at a charge of 0, a further hole may well be held like the one before it, but this method can't show by how much. (−1/−2) isn't settled: it comes out 1.86 eV above the valence-band top and 1.38 eV below the conduction-band bottom, but would move towards the trapped hole's level by as much as that one is too deep. The crossing (−1/−3) doesn't depend on that, and lies 2.39 eV above the valence-band top. (−2/−3) lies 2.92 eV above the valence-band top and 0.32 eV below the conduction-band bottom: its hole traps itself on a single Ag (one with 4 O neighbours). That comes from the closed shell's own orbital, counted from the band edge, which avoids the self-interaction that spreads such a carrier. This level moves with that edge, so HSE06's shift is no part of its depth. It isn't known whether the defect can turn positive.", "At a charge of −3, its 4 nearest O (at first 1.73 to 1.77 Å away) move by 0.1 to 0.4 Å outwards. At a charge of −1, with two unpaired electrons and 87% of the atoms' spin on three Ag and four O, its 4 nearest O (at first 1.73 to 1.77 Å away) move about 0.2 Å outwards. At a charge of −2 the defect has the trapped hole. 65% of its orbital is on one Ag, with 21% in all on two O nearby. The Ag's 4 bonds to O, of 2.17 to 2.63 Å, shorten by between 0.03 and 0.17 Å. The Ag moves 0.18 Å relative to those neighbours.", "Formation energy, not settled: 3.26 eV with the Fermi level in mid-gap (4.63 eV or less at the valence-band top and −0.05 eV at the conduction-band bottom), with a chemical potential, counted from the element at 0 K, of −7.09 eV for Al, in equilibrium with elemental Ag, solid GeO₂ from the Materials Project, solid AgAlO₂ from the Materials Project and solid Al₂GeO₅ (structure by analogy). By these energies the crystal can't form from O₂ at 1000 K and 1 bar (−1.10 eV for O), so, of the growths that its competing phases allow, the one that needs the least of that gas is taken, whether or not it is the best. Where the energy is below zero, the defect would form until it had moved the Fermi level. These energies put the crystal 75 meV per atom above its competing phases of other formulas, so it is taken as level with them, which narrows the chemical potentials' range or fixes them.", "At a charge of −2 the defect can capture an electron from the conduction-band bottom, which frees 0.32 eV. Its luminescence isn't settled, since its levels aren't, so these numbers are only for information. The atoms then move, by 4.2 amu^½ Å in mass-weighted distance, and give 0.74 eV to phonons, which is more than that, so it gives off no light. Of that relaxation, 0.29 eV is the correction for the cell's size, mostly for the ions' polarisation beyond it. The motion and its forces are only those within the cell. By the forces that set off that motion, the phonons' mean energy is 65 meV, and so the Huang–Rhys factor is 11. The two states' parabolas cross 0.06 eV up, which is the classical barrier to capture without light. Any error in HSE06's gap passes into these energies.", "At a charge of +1 at least one starting structure didn't settle, or rearranged the whole cell, and is left out. At a charge of −1 or above, the vacancy's holes can bond the anions around it in many ways. So further starting structures brought those anions together, or moved one towards the empty site. The most promising new structures, if any, were also relaxed in r²SCAN, and count where it finds them clearly lower. A still lower one isn't ruled out.", "These further numbers aren't settled. A state at a charge of 0 isn't counted, since this method can't put a further, loosely held hole on the same footing as the trapped first one. A state at a charge of +1 isn't counted, since the whole cell rearranged. If they are counted, then by r²SCAN's own states, at +1, 0, −1, −2 and −3, without the trapped one, the metastable (0/−1) lies 0.17 eV above the valence-band top, and (+1/−1) lies 0.42 eV above the valence-band top. A carrier in a wide orbital is counted from its band edge there, and moves with it from r²SCAN to HSE06. The energy of so spread a hole depends on the cell. At its one k-point, the perfect crystal's highest filled level lies 0.02 eV below the valence-band top."], "on_the_method": {"known_error": "This sort of defect wasn't checked systematically, but donors' levels deeper than 0.1 eV were 0.4 eV from measured ones on average, and anion vacancies' 0.6 eV; formation energies were 0.5 eV off for Schottky and Frenkel pairs, nearly all in halides, and a like calculation of neutral oxygen vacancies was 0.8 eV off."}}, "run_times": {"this_property": ["Our DFT code, r²SCAN single point (20 atoms, 36 k-points): 11 s on 4 vCPUs (AMD EPYC).", "Our DFT code, HSE06 single point with band energies (20 atoms, 36 k-points, bands at 1 k-point): 84 s on 16 vCPUs (AMD EPYC).", "Our DFT code, r²SCAN single point with band energies (20 atoms, 75 k-points, bands at 4 k-points): 15 s on 4 vCPUs (AMD EPYC).", "Our DFT code, r²SCAN DFPT Γ-point phonons, permittivity and Born charges with their ground state (20 atoms, 60 k-points, further k-points of its own for the field's response): 91 s on 16 vCPUs (AMD EPYC).", "pydefect, finite-size charge corrections, 40 runs: 2 to 4 s each on 4 vCPUs (AMD EPYC), summing to 1.7 min.", "Its runs, timed or not, include those on the perfect crystal, and any on an element, but not those behind its hull of competing phases."]}}